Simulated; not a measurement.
{"formula": "Ag5ScF8", "space_group": "C2", "property": "electric field gradients and quadrupole couplings", "method": {"name": "r²SCAN", "program": "dft", "known_error": "In our tests on 74 crystals, 83 quadrupole couplings of various elements lay typically 10% from the measured ones, and within 25% four times in five, though small ones can be far off."}, "notes": ["The gradients are for atoms at rest. Vzz is the tensor's principal value of largest size. A coupling is the size of eQVzz/h, for the isotope's tabulated quadrupole moment Q (Stone, IAEA, INDC(NDS)-0833, 2021). A site's number counts its element's sites in the structure's order.", "The remaining notes are on the crystal's structure and ground state.", "r²SCAN puts Cu's and Ag's filled d levels too high, so such a compound's gap is typically 1 to 2 eV too narrow, and can close."], "caution": "Some of these results are doubtful; see the notes after them.", "structure": {"cell": {"a": 9.285, "b": 7.385, "c": 7.308, "beta": 125.32}, "sites": [["Ag", "2a", 0, 0, 0], ["Ag", "4c", 0.1649, 0.2396, 0.5366], ["Ag", "4c", 0.1527, 0.4824, 0.9844], ["Sc", "2b", 0, 0.7411, 0.5], ["F", "4c", 0.0013, 0.7457, 0.2223], ["F", "4c", 0.0999, 0.1983, 0.8356], ["F", "4c", 0.1863, 0.5468, 0.6514], ["F", "4c", 0.1976, 0.9225, 0.6272]], "relaxed_in": "r²SCAN", "starting_structure": "a calculated one from the Alexandria database"}, "values": {"sites": {"Ag1": {"Vzz_1e21_V_per_m2": 3.7, "asymmetry": 0.54}, "Ag2": {"Vzz_1e21_V_per_m2": 4.19, "asymmetry": 0.95}, "Ag3": {"Vzz_1e21_V_per_m2": 10.7, "asymmetry": 0.37}, "Sc": {"Vzz_1e21_V_per_m2": -1.14, "asymmetry": 0.49, "Vzz_axis": "at 42° to its shortest bond (to F)", "isotope": "45Sc", "quadrupole_coupling_size_MHz": 6.04, "highest_NQR_line_MHz": 1.26}, "F1": {"Vzz_1e21_V_per_m2": -1.88, "asymmetry": 0.2}, "F2": {"Vzz_1e21_V_per_m2": -2.04, "asymmetry": 0.99}, "F3": {"Vzz_1e21_V_per_m2": 2.6, "asymmetry": 0.43}, "F4": {"Vzz_1e21_V_per_m2": 2.4, "asymmetry": 0.5}}}, "ground_state": {"method": "r²SCAN", "program": "dft", "energy_above_hull_meV_per_atom": 29, "magnetic_order": "none"}, "notes_on_the_results": {"notes": ["Where the asymmetry is near 1, Vzz's sign and axis say little.", "The remaining notes are on the crystal's structure and ground state.", "Another structure of this formula, one built by analogy with a form of TlAg₅F₈, in space group I-4, lies 13 meV per atom below the crystal."]}, "run_times": {"this_property": ["r²SCAN single point with electric field gradients (14 atoms, 192 k-points): 21 s on 4 vCPUs (AMD EPYC)."]}}